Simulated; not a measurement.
{"formula": "La11Co5In", "space_group": "C2/m", "property": "magnetic ground state among collinear orders", "method": {"name": "r²SCAN", "program": "dft", "known_error": "On metals of V to Ni other than oxides and halides in our tests, it told rightly whether a magnet has a net moment or is an antiferromagnet in 82 of 96, made strong magnets' net moments 14% too large on average, and gave moments to 13 of 22 that have no magnetic order. Its competing phases and elements may have used any of our builds. Put on one zero, their energies agreed within 0.13 meV per atom in nine of ten, but about one magnetic run in fifty ended in another state."}, "notes": ["The moments are spins alone, and a site's is that within a sphere whose radius is about 0.4 of its atom's shortest bond.", "A label such as Co1 counts that element's sites, in the structure's order.", "The polarisation is averaged over about 0.1 eV.", "r²SCAN puts the magnetic metals Cr, Fe and Co too low in energy beside many of their compounds, so one that has been made can seem unstable, most of all where that element is among its competing phases."], "caution": "Some of these results are doubtful; see the notes after them.", "structure": {"cell": {"a": 11.201, "b": 13.736, "c": 6.955, "beta": 114.23}, "sites": [["La", "2a", 0, 0, 0], ["La", "4i", 0.3482, 0, 0.1302], ["La", "8j", 0.0873, 0.2313, 0.8114], ["La", "8j", 0.2119, 0.3774, 0.4462], ["Co", "2d", 0, 0.5, 0.5], ["Co", "8j", 0.176, 0.1794, 0.1865], ["In", "2c", 0, 0, 0.5]], "relaxed_in": "r²SCAN", "starting_structure": "a calculated one from the Alexandria database"}, "values": {"magnetic_order": "ferromagnetic", "kind_of_order_is_decided_in_this_method": false, "net_moment_μB_per_formula_unit": 0.2, "magnetisation_T": 0.005, "site_moments_μB": {"Co1": 0.05}, "spin_polarisation_at_fermi_level_percent": 0, "list_of_orders": [{"order": "parallel spins", "energy_meV_per_magnetic_atom": 0}, {"order": "no moments", "energy_meV_per_magnetic_atom": 1.4}]}, "ground_state": {"method": "r²SCAN", "program": "dft", "energy_above_hull_meV_per_atom": 90}, "notes_on_the_results": {"notes": ["By their coarse meshes of k-points, the list's energies can be several meV off.", "The magnetic order is undecided, since no order with opposed spins was tried. The values are for parallel spins. DFT often gives a metal weak moments that the real one lacks, so this one's may not be real.", "This is the lowest state found from two collinear starts. The list's distances and energies, per magnetic atom, are from rougher runs with fewer k-points, on the structure relaxed from parallel spins. With the full k-points, and relaxed only where that promised a gain, the best other state lies 0.4 meV per magnetic atom higher. Most of the moment lies outside the spheres of the atoms that count as magnetic, so these energies aren't couplings between those atoms' spins. The atoms that count as magnetic here are 1/5 of the Co."]}}